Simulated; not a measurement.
{"formula": "K3LaSc2Te6", "space_group": "C2/m", "property": "Bader charges", "method": {"name": "r²SCAN+rVV10, with Bader's analysis of the density", "program": "our DFT code", "known_error": "In our tests on over 100 crystals, our DFT code's and VASP's mean charges of an element differed by 0.01 e in the median, and by about 0.3 e at most, in perchlorates, where our DFT code's match a calculation with all the electrons."}, "notes": ["A Bader charge is not an oxidation state: in a salt it's usually smaller, and in an alloy it also counts how the atoms share the space.", "Our own script averages the atoms' charges, and gives any maximum of the density on a bond between two like atoms of a non-metal or metalloid to those atoms.", "The values leave out spin–orbit coupling.", "The remaining notes are on the crystal's structure and ground state.", "The gap in r²SCAN+rVV10 is typically 20 to 30% too narrow, by our tests.", "With spin–orbit coupling a gap in r²SCAN+rVV10 is usually too narrow, so it needn't be nearer the real one than the gap without."], "structure": {"cell": {"a": 7.652, "b": 13.259, "c": 8.48, "beta": 107.64}, "sites": [["K", "2a", 0, 0, 0], ["K", "4g", 0, 0.3406, 0], ["La", "2d", 0, 0.5, 0.5], ["Sc", "4h", 0, 0.1677, 0.5], ["Te", "4i", 0.2123, 0, 0.7046], ["Te", "8j", 0.2475, 0.322, 0.7073]], "relaxed_in": "r²SCAN+rVV10", "starting_structure": "a calculated one from the Alexandria database"}, "values": {"mean_charges_e": {"K": 0.79, "La": 1.74, "Sc": 1.73, "Te": -1.26}, "mean_basin_volumes_Å3": {"K": 22.4, "La": 23.3, "Sc": 12.3, "Te": 49.2}}, "ground_state": {"method": "r²SCAN+rVV10", "program": "our DFT code", "energy_above_hull_meV_per_atom": 18, "magnetic_order": "none"}, "run_times": {"this_property": ["Our DFT code, r²SCAN+rVV10 single point with Bader charges (12 atoms, 100 k-points): 18 s on 16 vCPUs (Intel Xeon)."]}}